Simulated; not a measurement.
{"formula": "K2Na2HgAs2", "space_group": "R-3m", "property": "relaxed structure and formation energy", "method": {"name": "r²SCAN+rVV10", "program": "our DFT code"}, "notes": ["A learned potential took the relaxation's first steps, and DFT finished it. No distortion of lower symmetry was looked for, except any that an order of spins or orbitals brings, so the crystal may be unstable against one.", "The values with spin–orbit coupling rest on a further run, with no atom moved. All the others leave it out. In our tests on six compounds, our DFT code and VASP differed by 0.01 eV per atom on average in the coupling's effect on the formation energy.", "The hull is built from a list of measured and predicted phases of these elements, in the same method. Most of those were relaxed by a learned potential and then loosely by DFT, which in a few left the potential's cell as it was.", "Our list of phases has no other structure of this formula, so none was compared.", "Without spin–orbit coupling, a narrow gap in r²SCAN+rVV10 of a compound of Sb, Te, Hg or Tl can be too wide as well as too narrow."], "values": {"formation_energy_eV_per_atom": -0.494, "energy_above_hull_meV_per_atom": 28, "cohesive_energy_eV_per_atom": 2.06, "band_gap_eV": 1.03, "gap_is_direct": true, "least_direct_gap_eV": 1.03, "density_g_per_cm3": 3.44, "volume_Å3_per_atom": 32.72, "magnetic_order": "none", "formation_energy_with_spin_orbit_eV_per_atom": -0.505, "band_gap_with_spin_orbit_eV": 0.94, "least_direct_gap_with_spin_orbit_eV": 0.94, "dimensions_of_bonding": 3, "is_polar": false, "nearest_neighbours_Å": {"Hg–As": 2.47, "Na–As": 3.15, "K–As": 3.27}, "neighbours": {"K": "4 As (3 at 3.27 and 1 at 3.35 Å) [KAs₄ tetrahedron]", "Na": "3 As at 3.15 Å [NaAs₃, with angles of 114°]", "Hg": "2 As at 2.47 Å (180° apart)", "As": "1 Hg at 2.47 Å, 3 Na at 3.15 Å and 4 K (3 at 3.27 and 1 at 3.35 Å) [AsHgNa₃K₄ cube]"}, "shortest_distances_of_other_pairs_Å": {"Na–Hg": 3.49, "K–Na": 3.62, "K–K": 3.76}, "lowest_mixture_of_other_formulas": [{"formula": "K4HgAs2", "space_group": "R-3m", "share_of_atoms": 0.5, "formation_energy_eV_per_atom": -0.549, "structure_is_from": "the Materials Project"}, {"formula": "Na4HgAs2", "space_group": "R-3m", "share_of_atoms": 0.5, "formation_energy_eV_per_atom": -0.495, "structure_is_by_analogy": true}], "energy_above_that_mixture_meV_per_atom": 28}, "structure": {"cell": {"a": 5.29, "c": 28.356}, "sites": [["K", "6c", 0, 0, 0.2053], ["Na", "6c", 0, 0, 0.3926], ["Hg", "3a", 0, 0, 0], ["As", "6c", 0, 0, 0.0871]], "relaxed_in": "r²SCAN+rVV10", "before_relaxation": {"source": "a calculated one from the Open Quantum Materials Database", "space_group": "R-3m", "cell": {"a": 5.305, "c": 28.512}, "sites": [["K", "6c", 0, 0, 0.2053], ["Na", "6c", 0, 0, 0.3948], ["Hg", "3a", 0, 0, 0], ["As", "6c", 0, 0, 0.0886]]}}, "notes_on_the_results": {"notes": ["Through its 3 As, Na shares corners with 6 Na (Na–As–Na 114°). That count leaves out K and Hg.", "The formation energy is relative to bcc K, bcc Na, solid Hg and grey As.", "No moments survive from a start with parallel spins.", "The band gap is direct, at Γ."], "on_the_method": {"known_error": "On compounds with a large volume per atom in our tests, it missed measured formation enthalpies by 0.06 eV per atom and volumes by 1.7% on average. Its competing phases and elements may have used any of our builds. Put on one zero, their energies agreed within 0.13 meV per atom in nine of ten, but about one magnetic run in fifty ended in another state."}}, "run_times": {"relaxation_and_ground_state": ["The learned potential PET-MAD, first guess at the structure, which DFT may not use (7 atoms): 22 s on 4 vCPUs (AMD EPYC).", "Our DFT code, r²SCAN+rVV10 single point, 3 runs (7 atoms): from 6 s (196 k-points) to 7 s (32 k-points) on 4 vCPUs (Intel Xeon), summing to 20 s.", "Our DFT code, r²SCAN+rVV10 relaxation (7 atoms, 100 k-points, 6 steps): 17 s on 4 vCPUs (Intel Xeon).", "Our DFT code, r²SCAN+rVV10 single point with band energies, 2 runs (7 atoms, 49 k-points): 4 s (bands at 3 k-points) and 11 s (bands at 35 k-points) on 4 vCPUs (Intel Xeon).", "Our DFT code, r²SCAN+rVV10+SOC single point with band energies (7 atoms, 32 k-points, bands at 9 k-points): 17 s on 4 vCPUs (Intel Xeon).", "Together these used 6.1 vCPU-minutes."]}}